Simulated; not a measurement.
{"formula": "Sc2TeS2", "space_group": "Immm", "property": "point defect", "of": {"defect": "S on Te's site"}, "method": {"name": "r²SCAN+rVV10 supercell at one k-point, searched from several starting structures in PBEsol, corrected for its size, and set against HSE06's band edges", "program": "VASP 6.6.1, with our DFT code for the band edges and the permittivity, and pydefect 0.10.1 for the correction"}, "notes": ["Charges from +2 to −2 were calculated, in a supercell of 50 atoms whose images lie 10.9 Å apart. There, at one mean-value k-point, away from Γ, VASP relaxed 15 defect structures with PBEsol, and then, with r²SCAN+rVV10, the best at each charge that the defect held. A relaxation stops, often at its first step in the second functional, once it is predicted to gain under 4 meV more in the first or 8 meV in the second, and that gain is counted. One that runs out of steps may have up to 50 meV left. The size correction (after Kumagai and Oba) uses a static permittivity of 17 to 24 by axis.", "An electron that might trap itself beside it wasn't sought. Only the nearest neighbours are listed, so longer bonds may be left out.", "The remaining notes are on the crystal's structure and ground state.", "Without spin–orbit coupling, a narrow gap in r²SCAN+rVV10 of a compound of Sb, Te, Hg or Tl can be too wide as well as too narrow."], "caution": "Some of these results are doubtful; see the notes after them.", "structure": {"cell": {"a": 3.9, "b": 5.079, "c": 12.531}, "sites": [["Sc", "4i", 0, 0, 0.1707], ["Te", "2b", 0, 0.5, 0.5], ["S", "4j", 0.5, 0, 0.3044]], "relaxed_in": "r²SCAN+rVV10", "starting_structure": "a calculated one, made by putting other elements into a structure from the Materials Project or the Crystallography Open Database and relaxing it with the learned potential PET-OMat"}, "values": {"host_band_gap_eV": 1.53, "stable_charges": [0], "transition_levels": [], "formation_energy_with_fermi_level_at_valence_band_top_eV": {"0": 0.38}, "formation_energy_with_fermi_level_in_mid_gap_eV": 0.38, "growth_for_these_energies": {"favours_the_defect": "most", "chemical_potentials_from_elements_at_0_K_eV": {"S": -1.29, "Te": 0.0}, "in_equilibrium_with": ["the phases into which the crystal would decompose, in its place", "solid Sc₂S₃ from the Materials Project", "solid Sc₂Te₃ from the Materials Project"]}}, "ground_state": {"method": "r²SCAN+rVV10", "program": "our DFT code", "energy_above_hull_meV_per_atom": 25, "magnetic_order": "none"}, "notes_on_the_results": {"notes": ["Aligned by the mean electrostatic potential, HSE06's valence-band top lies 0.19 eV below r²SCAN+rVV10's, and its conduction-band bottom 0.28 eV above r²SCAN+rVV10's, whose gap is 1.05 eV with the supercell's settings. These values leave out spin–orbit coupling, which narrows the ground state's gap by 0.08 eV. Unless it is said below, a deep level stays put while those edges move, so its depth changes by that edge's shift.", "The defect is neutral at every Fermi level, with no level in the gap.", "At a charge of 0, it has 4 Sc at 2.67 to 2.69 Å, where Te had 4 Sc at 2.89 Å.", "These energies put the crystal 25 meV per atom above its competing phases of other formulas, which is within the functional's error, so it is taken as level with them, which narrows the chemical potentials' range or fixes them.", "With the Fermi level at the valence-band top, the formation energy is 2.48 eV at a charge of +2. By these runs that charge is never stable, and in a larger cell the defect may not keep it."], "on_the_method": {"known_error": "This sort of defect wasn't checked systematically, but donors' levels deeper than 0.1 eV were 0.4 eV from measured ones on average, and anion vacancies' 0.6 eV; formation energies were 0.5 eV off for Schottky and Frenkel pairs, nearly all in halides, and a like calculation of neutral oxygen vacancies was 0.8 eV off."}}, "run_times": {"this_property": ["Our DFT code, r²SCAN single point, 2 runs (5 atoms): 5 s (72 k-points) and 12 s (320 k-points) on 4 vCPUs (AMD EPYC).", "Our DFT code, r²SCAN single point with band energies, 3 runs (5 atoms, 72 k-points): from 7 s (bands at 12 k-points) to 46 s (bands at 109 k-points) on 4 vCPUs, summing to 61 s.", "Our DFT code, HSE06 single point with band energies (5 atoms, 144 k-points, bands at 6 k-points): 1.8 min on 16 vCPUs (Intel Xeon).", "Our DFT code, r²SCAN single point with band energies (5 atoms, 243 k-points, bands at 4 k-points): 4 s on 4 vCPUs (AMD EPYC 9R45).", "Our DFT code, r²SCAN DFPT Γ-point phonons, permittivity and Born charges with their ground state (5 atoms, 144 k-points, 576-point k-mesh for the density and further k-points of its own for the field's response): 1.9 min on 4 vCPUs (Intel Xeon Platinum 8375C).", "pydefect, finite-size charge corrections, 19 runs: 2 to 7 s each on 4 vCPUs (AMD EPYC), summing to 61 s.", "Its runs, timed or not, include those on the perfect crystal, and any on an element, but not those behind its hull of competing phases."]}}